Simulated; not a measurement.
{"formula": "Hf7TiO16", "space_group": "P1", "property": "point defect", "of": {"defect": "interstitial Hf"}, "method": {"name": "r²SCAN supercell at one k-point, searched from several starting structures in PBEsol, corrected for its size, and set against HSE06's band edges", "program": "VASP 6.6.1, with our DFT code for the band edges and the permittivity, and pydefect 0.10.1 for the correction", "known_error": "This sort of defect wasn't checked systematically, but donors' levels deeper than 0.1 eV were 0.4 eV from measured ones on average, and anion vacancies' 0.6 eV; formation energies were 0.5 eV off for Schottky and Frenkel pairs, nearly all in halides, and a like calculation of neutral oxygen vacancies was 0.8 eV off."}, "notes": ["Charges from +4 to +2 were calculated, in a supercell of 96 atoms whose images lie 10.1 Å apart. There, at one mean-value k-point, away from Γ, VASP relaxed eight defect structures with PBEsol, and then, with r²SCAN, the best at each charge that the defect held. A relaxation stops, often at its first step in the second functional, once it is predicted to gain under 4 meV more in the first or 8 meV in the second, and that gain is counted. One that runs out of steps may have up to 50 meV left. The size correction (after Kumagai and Oba) uses a static permittivity of 22 to 30 by axis.", "Each charge's spin was chosen in PBEsol, at a k-point that splits degenerate levels, so a higher one may be the true one. Only its likeliest places were calculated, so a lower one may have been missed. Only the nearest neighbours are listed, so longer bonds may be left out.", "The remaining notes are on the crystal's structure and ground state.", "In a wide-gap oxide of Ti, V, Nb, Ta, Mo or W, the gap in r²SCAN is typically 0 to 15% below the measured edge of absorption, by our tests."], "caution": "Some of these results are doubtful; see the notes after them.", "structure": {"cell": {"a": 7.06, "b": 7.124, "c": 7.235, "alpha": 118.87, "beta": 119.17, "gamma": 90.49}, "sites": [["Hf", "1a", 0, 0, 0], ["Hf", "1a", 0.0075, 0.5163, 0.0634], ["Hf", "1a", 0.0269, 0.5351, 0.5632], ["Hf", "1a", 0.4781, 0.4805, 0.4979], ["Hf", "1a", 0.4913, 0.5043, 0.9958], ["Hf", "1a", 0.5164, 0.0303, 0.5565], ["Hf", "1a", 0.9709, 0.9864, 0.4948], ["Ti", "1a", 0.5167, 0.0335, 0.071], ["O", "1a", 0.0901, 0.3517, 0.2545], ["O", "1a", 0.1578, 0.5201, 0.8902], ["O", "1a", 0.1704, 0.915, 0.8098], ["O", "1a", 0.2937, 0.1664, 0.6597], ["O", "1a", 0.3516, 0.706, 0.3921], ["O", "1a", 0.3646, 0.1249, 0.3001], ["O", "1a", 0.3793, 0.6273, 0.7487], ["O", "1a", 0.4819, 0.3355, 0.1593], ["O", "1a", 0.5891, 0.8594, 0.2433], ["O", "1a", 0.6491, 0.0246, 0.9026], ["O", "1a", 0.6568, 0.4096, 0.7998], ["O", "1a", 0.8001, 0.6686, 0.6678], ["O", "1a", 0.8363, 0.2129, 0.3938], ["O", "1a", 0.8638, 0.6293, 0.3029], ["O", "1a", 0.8755, 0.1294, 0.7555], ["O", "1a", 0.9851, 0.8443, 0.1669]], "relaxed_in": "r²SCAN", "starting_structure": "an ordered model of a disordered alloy, made by putting other elements into a structure from the Materials Project or the Crystallography Open Database and relaxing it with the learned potential PET-OMat"}, "values": {"stable_charges": null, "transition_levels": null, "formation_energy_with_fermi_level_at_valence_band_top_eV": null, "formation_energy_with_fermi_level_in_mid_gap_eV": null}, "ground_state": {"method": "r²SCAN", "program": "our DFT code", "energy_above_hull_meV_per_atom": 38, "magnetic_order": "none"}, "notes_on_the_results": {"notes": ["The band edges are HSE06's, by our DFT code, 4.7 eV apart. Aligned by the mean electrostatic potential, HSE06's valence-band top lies 0.70 eV below r²SCAN's, and its conduction-band bottom 0.61 eV above r²SCAN's, whose gap is 3.43 eV with the supercell's settings. These values leave out spin–orbit coupling, which hardly changes the ground state's gap. Unless it is said below, a deep level stays put while those edges move, so its depth changes by that edge's shift.", "The defect's levels aren't settled, since at a charge of +3 and +2 a run didn't finish or didn't settle.", "The study goes on without counting those runs of the defect, so none of the numbers below is settled. As the Fermi level rises through the gap, the defect's charge goes from +4 to +3, then +2, then +1, then 0. (+4/+3) lies 3.08 eV above the valence-band top and 1.66 eV below the conduction-band bottom. (+3/+2) lies 3.88 eV above the valence-band top and 0.87 eV below the conduction-band bottom. (+2/+1) isn't settled: at a charge of +1, its electron might trap itself in so polar a crystal, and no distortion that would trap it was calculated. (+1/0) isn't settled: at a charge of +1, its electron might trap itself in so polar a crystal, and no distortion that would trap it was calculated. It isn't known whether the defect can turn negative.", "At a charge of +4, it has 6 O at 1.98 to 2.09 Å, and one Hf atom has moved 0.8 Å away from it. At a charge of +3, with one unpaired electron and 77% of the atoms' spin on one Ti, it has 6 O at 1.99 to 2.20 Å. At a charge of +2, it has 7 O at 2.01 to 2.43 Å.", "Formation energy, not settled: 1.39 eV with the Fermi level in mid-gap (−8.11 eV at the valence-band top and 8.07 eV or less at the conduction-band bottom), under the conditions of growth that favour the defect most, with a chemical potential, counted from the element at 0 K, of −3.40 eV for Hf, in equilibrium with solid HfO₂ from the Materials Project and solid Ti₅O₉. Under the conditions that favour it least, it costs 5.80 eV more. Where the energy is below zero, the defect would form until it had moved the Fermi level. These energies put the crystal 38 meV per atom above its competing phases of other formulas, so it is taken as level with them, which narrows the chemical potentials' range or fixes them.", "At a charge of +3 the defect can capture a hole from the valence-band top, which frees 3.08 eV. Its luminescence isn't settled, since its levels aren't, so these numbers are only for information. The atoms then move, by 6.1 amu^½ Å in mass-weighted distance, and give 1.08 eV to phonons, so the emission peaks at 2.00 eV. Of that relaxation, 0.26 eV is the correction for the cell's size, mostly for the ions' polarisation beyond it. The motion and its forces are only those within the cell. By the forces that set off that motion, the phonons' mean energy is 64 meV, and so the Huang–Rhys factor is 17. That makes the band 0.62 eV wide at half its height in the cold, and 0.67 eV at 300 K. The two states' parabolas cross 0.93 eV up, which is the classical barrier to capture without light. Any error in HSE06's gap passes into these energies.", "At a charge of +3 and +2 at least one starting structure didn't settle, or rearranged the whole cell, and is left out. Where Hf has a partly filled d or f shell, its levels are less sure, since r²SCAN misplaces such a shell.", "These further numbers aren't settled. With a calculated band mass of 7.1 free-electron masses, a hydrogen-like model would bind the electron at a charge of +1 by roughly 0.58 eV, though it doesn't hold for so tight an orbit."]}, "run_times": {"this_property": ["Our DFT code, r²SCAN single point (24 atoms, 48 k-points): 14 s on 16 vCPUs (AMD EPYC).", "Our DFT code, HSE06 single point with band energies (24 atoms, 3×3×3 k-mesh, bands at 2 k-points): 3.2 min on 16 vCPUs (AMD EPYC).", "Our DFT code, r²SCAN single point with band energies (24 atoms, 4×4×4 k-mesh, bands at 4 k-points): 16 s on 16 vCPUs (AMD EPYC).", "Our DFT code, r²SCAN DFPT Γ-point phonons, permittivity and Born charges with their ground state (24 atoms, 48 k-points, further k-points of its own for the field's response): 3.3 min on 16 vCPUs (AMD EPYC).", "pydefect, finite-size charge corrections, 11 runs: 2 to 4 s each on 4 vCPUs (AMD EPYC), summing to 31 s.", "Its runs, timed or not, include those on the perfect crystal, and any on an element, but not those behind its hull of competing phases."]}}